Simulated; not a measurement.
{"step": "Zn(C2H5)(hfac)* → Zn(C2H5)* + hfac*", "abbreviations": {"hfac": "hexafluoroacetylacetonate, C5HO2F6"}, "face": "Cu(111)", "about": "Part of a network of reactions for the thermal atomic layer deposition of Cu on itself. The slab was cut from the crystal at rev-vdW-DF2's lattice (a = 3.608 Å), and is 6.2 Å thick, with its lowest 50% of atoms held. In rev-vdW-DF2's tests of this slab with Cl, CO and an adatom, a finer k-mesh than the energies' moved an energy of adsorption by up to 0.02 eV (1.4%), a wider cell (where the site was the same) by 0.03 eV (2.2%), and more held layers by 0.04 eV (3.0%), where the percentages are of those energies' mean size.", "method": "Plane-wave PAW DFT in our DFT code. rev-vdW-DF2 made the structures and vibrations, from starts that learned potentials proposed, and r²SCAN+rVV10, optB88-vdW and RPBE are single points on those structures. optB88-vdW is close kin to rev-vdW-DF2, so their agreement shows little, and RPBE has no dispersion, so it binds large fragments too weakly. A star marks what is adsorbed. Each fragment is alone in its cell on a clean face, where a film that grows is crowded and rough. Energies are electronic, with no zero-point energy unless they say so. The slab is Cu100, with its lowest 50 atoms held, in a cell of 1.41 nm² by 25 Å, with a dipole correction. Its k-mesh is 2×2 shifted for structures and 3×3 shifted for energies, which are extrapolated from a Gaussian smearing of 0.2 eV. Each energy had a search for lower electronic states. rev-vdW-DF2's also tested for a magnet, and the other methods have spin only where it found one. Wavenumbers are with the slab held still, so by the reduced mass the stretch of a bond to one of its atoms is too low, by up to about half where that atom is much the lighter. Reactants and products are each at their lowest found, and apart, from runs that aren't among those timed here. Free molecules and solids were relaxed in rev-vdW-DF2 too, in cells and meshes of their own, and each method has one cutoff for them and the slab. Atoms count as bonded within 1.22 times the sum of their covalent radii plus 0.1 Å, and hollows of different stacking aren't told apart.", "search": "The learned potential PET-MAD began 32 scans, and refined the lowest, which it also tried at 24 other places. Another learned potential climbed from 32 copies of the lowest tops. DFT tried 3 of the lowest paths, and a lower one may exist. Moves between sites and conformers are taken to be faster than the step. One calculator jumped between all these structures, which is the likely cause of any warning on its trajectory's energy.", "known_errors": ["Against 15 barriers of small molecules on Ru, Rh, Ir and NiAl, derived from measurements (three are those of functionals that match molecular beams, one of them RPBE), the mean absolute error was 0.41 eV (46% of the mean size) in rev-vdW-DF2, 0.50 (55%) in r²SCAN+rVV10, 0.35 (39%) in optB88-vdW and 0.16 (18%) in RPBE. On average rev-vdW-DF2 put the 7 from the gas 0.56 eV (77%) too low, the 5 splittings on the surface 0.29 eV (31%) too low and the 3 recombinations 0.28 eV (22%) too high. In rev-vdW-DF2, 29 differences between them of over 0.2 eV (0.87 on average) were 58% off, and 86% had the right sign. So rev-vdW-DF2 missed our pass mark (0.2 eV and 25%, with differences under 50% off and 85% right in sign). RPBE met it. Trends between faces are barely tested. No measured case had a halogen, a precursor or a large ligand, or was on Mo or a silicide.", "In all 26 whole reactions that were checked against tabulated enthalpies (of metal halides, carbonyls and RuO₄), all four methods put the way from the gaseous precursor to the film too far uphill, by a mean 1.6 to 1.9 eV a molecule (47% to 57% of the mean size). Their spread doesn't show this error, and how it's shared among the steps is unknown.", "A random 162 steps were searched again on PET-MAD alone, about three times as hard and from another seed. In rev-vdW-DF2 its top was over 0.1 eV lower (about 14% of a typical barrier) in 24, and that much higher in 11. Only 10 of the lower ones were converged saddles that lead to the products, and those were at most 0.5 eV lower.", "As a test of the program alone, VASP made r²SCAN+rVV10 single points on the same structures for 1099 steps of smaller fragments without spin. Its barriers differed from our DFT code's by a mean 0.004 eV (0.6% of their mean size), and by at most 0.03."], "outcome": "The top is a saddle that was converged on DFT's forces, with a negative curvature along its mode. DFT relaxations from its two sides gave the structures before and after it. Those could stop at 0.05 eV/Å, so either may be a shelf and no true minimum.", "top_above_the_reactants_eV": {"rev-vdW-DF2": 0.24, "r²SCAN+rVV10": 0.25, "optB88-vdW": 0.24, "RPBE": 0.22, "range": "0.03 eV, 13% of their mean size (0.01 eV without RPBE)"}, "top_above_the_free_molecule_eV": {"rev-vdW-DF2": -0.88, "r²SCAN+rVV10": -1.35, "optB88-vdW": -1.14, "RPBE": 0.66, "range": "2.01 eV, 200% of their mean size (0.47 eV without RPBE)", "signs": "differ, but only by RPBE's"}, "reaction_energy_eV": {"rev-vdW-DF2": 0.28, "r²SCAN+rVV10": 0.2, "optB88-vdW": 0.35, "RPBE": 0.21, "range": "0.15 eV, 58% of their mean size (0.15 eV without RPBE)", "signs": "agree"}, "rates": {"about": "By transition-state theory, at kT/h over the highest in free energy of the top and the two sides, with no tunnelling, diffusion or count of equivalent paths. Where two fragments meet, a constant is per site, and is to be multiplied by both coverages. The adsorbate's atoms vibrate harmonically on a rigid slab, with imaginary modes and those under 50 cm⁻¹ raised to that, which understates the entropy of what is loosely bound.", "°C": [200, 300, 400], "forward": {"rev-vdW-DF2_zero_point_change_to_the_top_eV": -0.01, "rev-vdW-DF2_prefactor_over_the_top_at_300_°C_per_s": "4.3e+12", "log10_rate_constant_per_s": {"rev-vdW-DF2": [10.1, 10.6, 10.9], "r²SCAN+rVV10": [10.0, 10.5, 10.8], "optB88-vdW": [9.9, 10.6, 10.9], "RPBE": [10.4, 10.8, 11.1], "range": [0.5, 0.3, 0.3], "range_without_RPBE": [0.2, 0.1, 0.1]}}, "backward": {"rev-vdW-DF2_zero_point_change_to_the_top_eV": 0.0, "rev-vdW-DF2_prefactor_over_the_top_at_300_°C_per_s": "1.0e+12", "log10_rate_constant_per_s": {"rev-vdW-DF2": [12.4, 12.3, 12.3], "r²SCAN+rVV10": [11.4, 11.5, 11.6], "optB88-vdW": [13.0, 13.0, 12.9], "RPBE": [11.9, 11.9, 11.9], "range": [1.6, 1.5, 1.3], "range_without_RPBE": [1.6, 1.5, 1.3]}}, "from_the_gas": {"about": "Of an ideal gas that is trapped at every collision, and then either leaves or takes this step, on 15 sites a nm².", "collisions_per_site_and_s_at_10_Pa": [4700.0, 4200.0, 3900.0], "log10_chance_per_collision": {"rev-vdW-DF2": [0.0, 0.0, 0.0], "r²SCAN+rVV10": [0.0, 0.0, 0.0], "optB88-vdW": [0.0, 0.0, 0.0], "RPBE": [-12.7, -11.4, -10.4], "range": [12.7, 11.4, 10.4], "range_without_RPBE": [0.0, 0.0, 0.0]}}}, "in_rev-vdW-DF2": {"apart": {"Zn(C2H5)(hfac)*": "Zn to 3 Cu", "Zn(C2H5)*": "Zn to 3 Cu", "hfac*": "O to 2 Cu (×2)"}, "along_the_path": {"before": {"eV_against_the_top_on_the_structures_mesh": -0.24, "parting_Zn1–O14_Å": 2.06, "bonded": "Zn to 3 Cu"}, "top": {"eV_against_the_top_on_the_structures_mesh": 0.0, "parting_Zn1–O14_Å": 2.17, "bonded": "Zn to 3 Cu; O to 1 Cu"}, "after": {"eV_against_the_top_on_the_structures_mesh": -0.08, "parting_Zn1–O14_Å": 2.75, "bonded": "Zn to 3 Cu; O to 1 Cu (×2)"}}, "at_the_top": {"bonds_to_the_slab_Å": {"Zn1–Cu(s)": [2.48, 2.54, 2.85], "O9–Cu(s)": [2.09]}, "own_bonds_Å": {"Zn1–C2": 1.99, "C2–C5": 1.53, "O9–C10": 1.26, "C10–C11": 1.41, "C11–C13": 1.39, "Zn1–O14": 2.17, "C13–O14": 1.28, "C13–C15": 1.54, "C15–F16": 1.36, "C15–F17": 1.35, "C15–F18": 1.35, "C10–C19": 1.55, "C19–F20": 1.36, "C19–F21": 1.35, "C19–F22": 1.34}, "bader_charge_e": -0.44, "bader_charges_e": {"Zn1": 0.66, "C2": -0.25, "C5": 0.04, "O9": -1.13, "C10": 0.86, "C11": -0.03, "C13": 0.8, "O14": -1.15, "C15": 1.74, "F16": -0.64, "F17": -0.63, "F18": -0.62, "C19": 1.74, "F20": -0.63, "F21": -0.62, "F22": -0.64}, "work_function_eV": {"clean": 5.04, "with_it": 5.06}, "d_band_centre_of_the_bonded_atoms_when_clean_eV": -2.45, "largest_move_of_a_slab_atom_Å": 0.11, "wavenumbers_cm-1": "22i 13 20 24 27 29 33 42 45 57 60 79 99 107 120 147 175 216 221 234 245 245 290 304 329 415 428 480 486 501 545 555 621 630 697 708 743 776 812 891 915 926 986 1045 1057 1072 1108 1119 1128 1141 1200 1205 1258 1359 1403 1411 1441 1442 1511 1557 2914 2943 2971 2987 3009 3133", "structure_Å": "Zn1 0.00 0.00 2.10; C2 -0.93 -0.29 3.83; H3 -1.79 -0.93 3.60; H4 -0.23 -0.88 4.45; C5 -1.34 1.01 4.51; H6 -1.96 1.64 3.86; H7 -1.93 0.81 5.42; H8 -0.47 1.61 4.82; O9 0.33 2.94 2.18; C10 1.13 3.35 3.07; C11 2.22 2.65 3.62; H12 2.79 3.14 4.41; C13 2.60 1.37 3.24; O14 2.07 0.62 2.35; C15 3.80 0.72 3.94; F16 4.78 0.44 3.04; F17 4.35 1.49 4.90; F18 3.43 -0.45 4.51; C19 0.88 4.78 3.61; F20 1.84 5.63 3.16; F21 0.93 4.81 4.97; F22 -0.31 5.26 3.23; Cu(s) 0.50 -1.30 -0.02; Cu(s) -0.79 0.90 -0.07; Cu(s) 1.81 0.91 0.10; Cu(s) 0.51 3.14 0.11"}}, "notes": ["Whatever has over nine atoms other than H is in a wider cell than the rest. Each energy is taken against its own cell's clean slab.", "In RPBE the reactant lies above the free molecule at this structure, so that method's rates here mean little.", "No barrier was sought between the gas and its adsorbed state.", "In rev-vdW-DF2, optB88-vdW the top lies below the reactants or the products, so the barrier is only the rise to the higher of those."], "run_times": ["a search for a fragment's poses with the learned potential PET-MAD (122 atoms): 1,342 s on 16 vCPUs (Intel Xeon).", "a search for a step's saddles with the learned potential PET-MAD (122 atoms): 2,563 s on 16 vCPUs (Intel Xeon).", "rev-vdW-DF2 search for a saddle and its ends in our DFT code, with the learned potential PET-MAD choosing the steps, 2 runs (122 atoms): 853 to 13,703 s each on 16 vCPUs (Intel Xeon).", "rev-vdW-DF2 relaxation of a slab in our DFT code (100 atoms): 52 s on 16 vCPUs (AMD EPYC).", "rev-vdW-DF2 single point on a slab in our DFT code, with a search for lower electronic states, 3 runs (100 to 122 atoms): 39 to 812 s each on 16 vCPUs (AMD EPYC, Intel Xeon).", "r²SCAN+rVV10 single point on a slab in our DFT code, with a search for lower electronic states, 2 runs (100 to 122 atoms): 264 to 461 s each on 16 vCPUs (AMD EPYC).", "optB88-vdW single point on a slab in our DFT code, with a search for lower electronic states, 2 runs (100 to 122 atoms): 194 to 196 s each on 16 vCPUs (Intel Xeon).", "RPBE single point on a slab in our DFT code, with a search for lower electronic states, 2 runs (100 to 122 atoms): 86 to 118 s each on 16 vCPUs (Intel Xeon).", "searches for saddles and their ends with a learned potential, and not DFT (122 atoms): 33 s on one shared H100.", "rev-vdW-DF2 force constants of an adsorbate by finite differences in our DFT code, 4 runs (122 atoms): 1,078 to 2,684 s each on 16 vCPUs (AMD EPYC, Intel Xeon)."]}